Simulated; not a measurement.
{"formula": "BiTa2O6F", "space_group": "Imma", "property": "phonon spectrum", "method": {"name": "harmonic phonons by finite displacements in r²SCAN", "program": "Our DFT code for the forces and phonopy 4.13 for the interpolation, with our own scripts for the force constants and sums", "known_error": "In our tests of r²SCAN, 11 of 136 crystals with a measured structure had an imaginary mode, and in 7 crystals whose lowest mode was at 20i to 73i cm⁻¹, VASP's lay within 9 cm⁻¹ of it."}, "notes": ["The force constants are from frozen waves at 5 distinct wavevectors, on a superlattice that is at least 14 Å across.", "The LO–TO splitting is from Born charges and ε∞ found by perturbation theory in our DFT code with r²SCAN.", "The zone's boundary is listed only where a wave doubles the cell.", "The dispersion's lines are in the reciprocal axes of the conventional cell, and run from Γ up to the wave that doubles the primitive cell. A point with * is interpolated, which is least sure for the lowest branches, and can make a real mode imaginary. At ζ = 0 the longitudinal modes have their shift for that direction.", "A negative frequency is an imaginary one.", "Wavevectors q are in the reciprocal axes of the conventional cell.", "The vibrations are calculated without spin–orbit coupling, which can shift them with such heavy atoms.", "The remaining notes are on the crystal's structure and ground state.", "With spin–orbit coupling a gap in r²SCAN is usually too narrow, so it needn't be nearer the real one than the gap without."], "caution": "Some of these results are doubtful; see the notes after them.", "values": {"has_imaginary_modes": true, "most_imaginary_frequency_cm-1": -156, "most_imaginary_at": "Γ", "highest_frequency_cm-1": 911, "optical_frequencies_at_gamma_cm-1": [-156, -145, -119, -99, -64, 36, 47, 67, 67, 80, 91, 92, 99, 103, 114, 121, 157, 187, 196, 200, 205, 214, 234, 240, 252, 257, 282, 287, 296, 300, 300, 307, 315, 316, 334, 344, 345, 371, 371, 391, 409, 449, 451, 482, 489, 513, 517, 530, 535, 584, 641, 644, 655, 672, 886, 907, 909], "frequencies_at_zone_boundary_cm-1": {"q = (0, 1/2, 1/2)": [-150, -102, -102, 30, 39, 40, 65, 68, 81, 92, 97, 99, 100, 116, 120, 126, 130, 133, 148, 169, 201, 216, 224, 228, 231, 243, 245, 259, 260, 275, 278, 284, 290, 302, 320, 336, 347, 357, 360, 365, 394, 399, 402, 417, 427, 436, 494, 501, 512, 522, 582, 595, 603, 642, 661, 671, 795, 883, 890, 909], "q = (0, 0, 1)": [-103, -102, -64, -36, 13, 47, 66, 75, 84, 100, 110, 115, 117, 123, 124, 129, 132, 152, 159, 185, 186, 191, 210, 213, 214, 218, 239, 242, 262, 271, 274, 306, 308, 309, 313, 324, 347, 355, 358, 380, 381, 399, 418, 425, 440, 446, 471, 483, 501, 517, 578, 601, 629, 634, 668, 673, 813, 838, 907, 909], "q = (1/2, 1/2, 0)": [-88, -88, -2, -2, 35, 35, 73, 73, 97, 97, 104, 104, 116, 116, 127, 127, 143, 143, 165, 165, 211, 211, 223, 223, 234, 234, 257, 257, 275, 275, 291, 291, 298, 298, 336, 336, 350, 350, 356, 356, 391, 391, 413, 413, 439, 439, 492, 492, 507, 507, 584, 584, 632, 632, 669, 669, 842, 842, 895, 895], "q = (1/2, 0, 1/2)": [-88, -87, -61, -39, 36, 38, 39, 53, 87, 99, 100, 107, 115, 117, 124, 131, 134, 139, 146, 151, 169, 187, 194, 227, 228, 234, 253, 255, 257, 277, 283, 293, 309, 311, 316, 320, 324, 352, 357, 365, 390, 391, 411, 417, 430, 464, 474, 491, 496, 517, 532, 618, 624, 643, 666, 671, 765, 887, 893, 902]}, "dispersion_cm-1": {"(ζ, 0, 0)": {"ζ = 0": [-145, -119, -99, -64, -62, 0, 0, 0, 36, 47, 67, 72, 87, 91, 92, 103, 114, 121, 157, 187, 196, 199, 205, 206, 214, 234, 240, 252, 257, 287, 296, 300, 300, 307, 315, 316, 334, 336, 345, 371, 371, 391, 409, 441, 449, 451, 482, 489, 513, 517, 530, 584, 641, 641, 644, 672, 728, 886, 907, 909], "ζ = 1/2*": [-76, -66, -62, -59, -55, 39, 72, 80, 83, 84, 84, 97, 103, 115, 120, 130, 145, 146, 151, 171, 184, 186, 193, 199, 246, 248, 253, 257, 268, 277, 279, 286, 303, 313, 315, 317, 345, 347, 355, 367, 387, 395, 407, 408, 445, 459, 480, 488, 506, 507, 535, 612, 635, 640, 657, 675, 774, 874, 902, 903], "ζ = 1": [-103, -102, -64, -36, 13, 47, 66, 75, 84, 100, 110, 115, 117, 123, 124, 129, 132, 152, 159, 185, 186, 191, 210, 213, 214, 218, 239, 242, 262, 271, 274, 306, 308, 309, 313, 324, 347, 355, 358, 380, 381, 399, 418, 425, 440, 446, 471, 483, 501, 517, 578, 601, 629, 634, 668, 673, 813, 838, 907, 909]}, "(0, ζ, 0)": {"ζ = 0": [-156, -145, -119, -76, -12, 0, 0, 0, 42, 47, 67, 67, 80, 91, 99, 103, 114, 121, 147, 168, 196, 200, 202, 214, 234, 236, 240, 252, 257, 282, 287, 300, 300, 307, 315, 316, 334, 344, 345, 371, 371, 391, 409, 437, 449, 451, 489, 502, 513, 517, 535, 584, 641, 644, 655, 672, 768, 886, 907, 909], "ζ = 1/2*": [-129, -120, -54, 20, 61, 68, 75, 82, 86, 90, 94, 95, 97, 105, 111, 119, 131, 135, 178, 182, 187, 210, 220, 232, 237, 239, 248, 263, 271, 279, 286, 287, 293, 303, 316, 320, 331, 349, 359, 380, 380, 393, 415, 424, 429, 436, 485, 504, 525, 527, 573, 600, 607, 639, 661, 670, 800, 873, 898, 911], "ζ = 1": [-103, -102, -64, -36, 13, 47, 66, 75, 84, 100, 110, 115, 117, 123, 124, 129, 132, 152, 159, 185, 186, 191, 210, 213, 214, 218, 239, 242, 262, 271, 274, 306, 308, 309, 313, 324, 347, 355, 358, 380, 381, 399, 418, 425, 440, 446, 471, 483, 501, 517, 578, 601, 629, 634, 668, 673, 813, 838, 907, 909]}, "(0, 0, ζ)": {"ζ = 0": [-156, -145, -99, -64, -40, 0, 0, 0, 36, 47, 67, 80, 91, 92, 92, 99, 103, 114, 157, 187, 196, 200, 205, 206, 214, 234, 247, 252, 269, 282, 287, 296, 300, 300, 310, 315, 334, 344, 345, 363, 371, 386, 409, 441, 449, 451, 482, 489, 513, 530, 535, 584, 641, 644, 655, 672, 736, 886, 907, 909], "ζ = 1/2*": [-137, -123, -67, -52, 18, 29, 37, 78, 82, 83, 84, 98, 101, 102, 109, 112, 112, 118, 141, 186, 189, 201, 207, 216, 222, 227, 248, 255, 266, 268, 281, 284, 296, 306, 315, 320, 326, 346, 363, 366, 372, 402, 402, 441, 441, 449, 474, 491, 509, 523, 552, 588, 638, 639, 659, 675, 758, 875, 906, 908], "ζ = 1": [-103, -102, -64, -36, 13, 47, 66, 75, 84, 100, 110, 115, 117, 123, 124, 129, 132, 152, 159, 185, 186, 191, 210, 213, 214, 218, 239, 242, 262, 271, 274, 306, 308, 309, 313, 324, 347, 355, 358, 380, 381, 399, 418, 425, 440, 446, 471, 483, 501, 517, 578, 601, 629, 634, 668, 673, 813, 838, 907, 909]}}, "density_of_states": {"bin_width_cm-1": 50, "percent_of_modes": [3, 9, 11, 5, 9, 10, 8, 7, 6, 4, 4, 2, 4, 3, 0, 1, 1, 3, 2], "percent_imaginary": 6.3}, "mean_frequency_cm-1": null, "zero_point_energy_meV_per_atom": null, "vibrational_entropy_J_per_K_mol_atoms": null, "isochoric_heat_capacity_J_per_K_mol_atoms": null}, "structure": {"cell": {"a": 7.305, "b": 7.511, "c": 10.423}, "sites": [["Bi", "4a", 0, 0, 0], ["Ta", "4b", 0, 0, 0.5], ["Ta", "4c", 0.25, 0.25, 0.25], ["O", "4e", 0, 0.25, 0.1774], ["O", "4e", 0, 0.25, 0.5526], ["O", "16j", 0.2025, 0.0641, 0.3793], ["F", "4e", 0, 0.25, 0.8848]], "relaxed_in": "r²SCAN", "starting_structure": "a calculated one from the Materials Project"}, "ground_state": {"method": "r²SCAN", "program": "our DFT code", "energy_above_hull_meV_per_atom": 75, "magnetic_order": "none"}, "notes_on_the_results": {"notes": ["There are imaginary modes at 5 of the 5 wavevectors that were calculated. The lowest calculated mode is 156i cm⁻¹ at Γ. It has 60% of its kinetic energy on O and 37% on Bi, and moves the atoms mostly along a. O moves furthest. So the crystal would distort at 0 K, unless zero-point motion prevents it. Heat can make such a structure stable, which harmonic phonons can't show.", "The optical frequencies at Γ are without the shift of the longitudinal modes, which takes none above the highest.", "The sums over the modes don't count as values, since they need every mode to be real. With every imaginary mode, which is 6.3% of all, taken as a real one of the same size, the sums over the zone give a mean frequency of 320 cm⁻¹, a zero-point energy of 59.6 meV per atom, and at 298 K an entropy of 24.6 and a heat capacity of 19.8 J/(K·mol of atoms). The lowest gap in the spectrum runs from 464 to 471 cm⁻¹.", "The remaining notes are on the crystal's structure and ground state.", "Without spin–orbit coupling, a wide gap in r²SCAN of an oxide of Bi is typically within about 10% of the measured edge of absorption."]}, "run_times": {"this_property": ["Our DFT code, r²SCAN single point (20 atoms, 4×4×4 k-mesh): 13 s on 4 vCPUs (AMD EPYC).", "Our DFT code, r²SCAN single point, 86 runs: from 7 s (20 atoms, 4×4×4 k-mesh) to 55 s (40 atoms, 32 k-points) on 16 vCPUs, summing to 29 min.", "Our DFT code, r²SCAN DFPT permittivity and Born charges with their ground state (20 atoms, 72 k-points, further k-points of its own for the field's response): 57 s on 4 vCPUs (Intel Xeon 6975P-C).", "phonopy, phonon spectrum and thermal properties from given force constants (20 atoms): 6 s on 4 vCPUs (AMD EPYC).", "phonopy, phonon density of states from given force constants (20 atoms): 3 s on 4 vCPUs (AMD EPYC).", "phonopy, phonon dispersion from given force constants (20 atoms): 1 s on 4 vCPUs (AMD EPYC).", "Together these used 7.9 vCPU-hours."]}}